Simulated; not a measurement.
{"formula": "Th7Rh3", "space_group": "P6_3mc", "property": "orbital make-up of the electronic states", "method": {"name": "r²SCAN, with Löwdin's projections of the states", "program": "our DFT code", "known_error": "In our tests on 61 crystals, our DFT code and VASP agreed within 0.05 eV on a centre and 1 point on a share nine times in ten, but another choice of orbitals often changes a share by 10 to 60% of itself, and typically moves a centre by 0.1 eV, or by 0.3 for an early metal's d and 0.7 for a metal's p."}, "notes": ["Our DFT code projects the states on free atoms' orbitals, made orthogonal by Löwdin's method, and our own script averages over energy, so counts and shares are approximate.", "A shell's centre is the mean energy of the middle 80% of its filled states, over all its element's atoms, and its marks are the means around their 10% and 90% points. Its count includes its share of the bonds, so a formally empty shell has one too.", "Energies are from the Fermi level, and states are counted down to −12 eV, or −17 for Th 6d. A shell may have gaps between its marks, so its centre is a mean and needn't be a level. Weight in a distant band can pull a mark far out, and the centre too.", "Densities of states are of both spins, and are converged to about 5%, except beside narrow peaks and in dips. Those at the Fermi level are averaged over about 0.1 eV, so beside a steep edge they take in its tail.", "The rest of the states lies in shells that aren't named, such as most elements' outer s, or in no orbital, as between the atoms. Most metals' empty p shells aren't projected on, so their neighbours' counts and shares take in part of that weight.", "The d shell of Th is wide enough to take in part of the neighbours' states, so its weight in the filled states and at the Fermi level can be too high.", "The f shell of Th is empty in the free atom, so its count is mixed in from other states, and its weight in the filled states and at the Fermi level depends much on the projection.", "These states are calculated without spin–orbit coupling, which would split Th 5f and Th 6d."], "values": {"filled_shells": {"Th 6d": {"electrons_per_atom": 2.8, "centre_eV": -1.88, "lower_mark_eV": -3.8, "upper_mark_eV": -0.3}, "Th 5f": {"electrons_per_atom": 0.5, "centre_eV": -1.56, "lower_mark_eV": -3.4, "upper_mark_eV": -0.2}, "Rh 4d": {"electrons_per_atom": 8.2, "centre_eV": -3.14, "lower_mark_eV": -3.8, "upper_mark_eV": -2.0}}, "states_at_the_fermi_level_per_eV_per_atom": 1.04, "mean_states_per_eV_per_atom_in_ranges_from_the_fermi_level": {"−1.5 to 0 eV": 0.94, "−0.3 to 0 eV": 1.1, "0 to 0.3 eV": 0.95, "0 to 1.5 eV": 1.33}, "shares_at_the_fermi_level_percent": {"Th 6d": 61, "Th 5f": 20, "Rh 4d": 8, "the rest": 12}, "states_at_the_fermi_level_per_eV_per_atom_of_its_element": {"Th 6d": 0.9, "Th 5f": 0.3, "Rh 4d": 0.26}}, "structure": {"cell": {"a": 9.999, "c": 6.303}, "sites": [["Th", "2b", "1/3", "2/3", 0], ["Th", "6c", 0.1276, 0.8724, 0.1743], ["Th", "6c", 0.4573, 0.5427, 0.4707], ["Rh", "6c", 0.1855, 0.8145, 0.726]], "relaxed_in": "r²SCAN", "starting_structure": "a measured one from the Crystallography Open Database"}, "ground_state": {"method": "r²SCAN", "program": "our DFT code", "energy_above_hull_meV_per_atom": 0, "magnetic_order": "none"}, "notes_on_the_results": {"notes": ["Within 1.5 eV of the Fermi level the density of states, per eV and atom and averaged over about 0.1 eV, is highest (2.01) at +1.30 eV. Within 1.5 eV of the Fermi level it is lowest (0.63) at −1.30 eV."]}, "run_times": {"this_property": ["Our DFT code, r²SCAN single point with density of states (20 atoms, 96 k-points, 704-point k-mesh for the density of states): 2.0 min on 16 vCPUs (AMD EPYC)."]}}